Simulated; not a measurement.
{"formula": "NiTeO4", "space_group": "P2/m", "property": "band gap and magnetic moments under pressure", "method": {"name": "r²SCAN+U+rVV10 (U = 2.4 eV on Ni), from cells of slightly less and more volume with the shape and atoms relaxed, at 0 K", "program": "dft", "known_error": "In our tests of r²SCAN on nine mostly stiff crystals without moments, the gap's dE/d ln V was on average 1.0 eV from the measured one and its dE/dP 7 meV per GPa, though a soft crystal's error per GPa can be many times that, and those tests say nothing of a magnet's slopes."}, "notes": ["Its molecules, chains or layers are only weakly bound to one another, so the modulus, and any slope per GPa, is rough.", "The slopes leave out spin–orbit coupling, which can change them.", "The remaining notes are on the crystal's structure and ground state.", "In our tests on oxides of divalent Mn or Ni, the gap in r²SCAN with a U was mostly too narrow, by up to 1.8 eV.", "r²SCAN+U+rVV10 can choose the wrong magnetic order, or give one to a crystal that really has none."], "caution": "The crystal's structure or ground state is in some doubt; see the notes after the results.", "structure": {"cell": {"a": 4.706, "b": 3.061, "c": 5.292, "beta": 110.82}, "sites": [["Ni", "1a", 0, 0, 0], ["Te", "1f", 0, 0.5, 0.5], ["O", "2m", 0.2397, 0, 0.7201], ["O", "2n", 0.2062, 0.5, 0.2553]], "relaxed_in": "r²SCAN+U+rVV10 (U = 2.4 eV on Ni)", "starting_structure": "a calculated one from the Alexandria database"}, "values": {"gap_slope_with_pressure_meV_per_GPa": -26.5, "gap_slope_with_log_volume_eV": 1.18, "least_direct_gap_slope_with_log_volume_eV": 1.18, "log_moment_slope_with_log_volume": 0.0, "hydrostatic_bulk_modulus_GPa": 44.6}, "ground_state": {"method": "r²SCAN+U+rVV10", "program": "dft", "energy_above_hull_meV_per_atom": 159, "band_gap_eV": 1.52, "band_gap_with_spin_orbit_eV": 1.52, "magnetic_order": "antiferromagnetic"}, "notes_on_the_results": {"notes": ["With 2% less and more volume (steps of 0.02 in ln V), and the shape and atoms relaxed, in the same magnetic order, the pressure changes by +1.01 and −0.78 GPa, which is a bulk modulus of 44.6 GPa. Each 1% of volume changes a by 0.77%, b by 0.04% and c by 0.07%, and the angles too.", "The r²SCAN+U+rVV10 gap changes by −25 meV when squeezed and by +23 meV when stretched, so dE/d ln V is 1.18 eV and dE/dP is −26.5 meV per GPa.", "The gap stays direct, so the least direct gap has nearly the same slope.", "The integral of the spin density's size, which is 0.34 μB per atom, changes by −0.01% when squeezed and by 0.00% when stretched, so d ln m/d ln V is 0.00.", "The remaining notes are on the crystal's structure and ground state.", "The crystal lies 159 meV per atom above another structure of this formula, one from the Materials Project in space group P2_1/c."]}, "run_times": {"this_property": ["r²SCAN+U+rVV10 relaxation in a fixed cell, 7 runs (12 atoms, 252 k-points, spin-polarised): from 6 s (1 step) to 31 s (4 steps) on 16 vCPUs, summing to 2.0 min.", "r²SCAN+U+rVV10 single point with band energies, 3 runs (12 atoms, 252 k-points, spin-polarised): from 7 s (bands at 71 k-points) to 14 s (bands at 57 k-points) on 16 vCPUs, summing to 30 s.", "Together these used 41 vCPU-minutes."]}}